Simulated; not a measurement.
{"formula": "ThNiSn", "space_group": "F-43m", "property": "relaxed structure and formation energy", "method": {"name": "r²SCAN", "program": "our DFT code", "known_error": "On alloys and other crystals with few anions or none in our tests, it missed measured formation enthalpies by 0.05 eV per atom and volumes by 1.5% on average. Its competing phases and elements may have used one too. Put on one zero, their energies agreed within 0.13 meV per atom in nine of ten, but about one magnetic run in fifty ended in another state."}, "notes": ["A learned potential took the relaxation's first steps, and DFT finished it. No distortion of lower symmetry was looked for, except any that an order of spins or orbitals brings, so the crystal may be unstable against one.", "The values with spin–orbit coupling rest on a further run, with no atom moved. All the others leave it out. In our tests on ThN and ThTe, the coupling raised the formation energy by 0.01 eV per atom in our DFT code, but by 0.06 and 0.03 in VASP.", "The hull is built from a list of measured and predicted phases of these elements, in the same method. Most of those were relaxed by a learned potential and then loosely by DFT, which in a few left the potential's cell as it was.", "In our tests the cohesive energies of 22 transition metals missed by 0.4 eV per atom on average, and a compound carries its elements' errors in proportion.", "In our tests the cohesive energies of Th to Cm missed by up to 1 eV per atom.", "The formation energy is relative to fcc Th, ferromagnetic fcc Ni and grey Sn.", "Thorium has no stable isotope, so this crystal is radioactive.", "Its two gaps alone don't show whether spin–orbit coupling has inverted the bands.", "In an intermetallic compound, boride, carbide or silicide of a transition metal, the gap in r²SCAN can be too wide as well as too narrow.", "With spin–orbit coupling a gap in r²SCAN is usually too narrow, unless the bands are inverted, so it needn't be nearer the real one than the gap without."], "caution": "Some of these results are doubtful; see the notes after them.", "structure": {"cell": {"a": 6.561}, "sites": [["Th", "4a", 0, 0, 0], ["Ni", "4c", 0.25, 0.25, 0.25], ["Sn", "4b", 0.5, 0.5, 0.5]], "relaxed_in": "r²SCAN", "before_relaxation": {"source": "a measured one from the Crystallography Open Database", "space_group": "F-43m", "cell": {"a": 6.544}, "sites": [["Th", "4a", 0, 0, 0], ["Ni", "4c", 0.25, 0.25, 0.25], ["Sn", "4b", 0.5, 0.5, 0.5]]}}, "values": {"formation_energy_eV_per_atom": -0.732, "energy_above_hull_meV_per_atom": 0, "cohesive_energy_eV_per_atom": 5.35, "band_gap_eV": 0.45, "gap_is_direct": false, "least_direct_gap_eV": 0.53, "density_g_per_cm3": 9.63, "volume_Å3_per_atom": 23.54, "magnetic_order": "none", "formation_energy_with_spin_orbit_eV_per_atom": -0.739, "band_gap_with_spin_orbit_eV": 0.15, "least_direct_gap_with_spin_orbit_eV": 0.24, "dimensions_of_bonding": 3, "is_polar": false, "nearest_neighbours_Å": {"Ni–Sn": 2.84, "Th–Ni": 2.84}, "neighbours": {"Th": "4 Ni at 2.84 Å and 6 Sn at 3.28 Å", "Ni": "4 Th at 2.84 Å and 4 Sn at 2.84 Å", "Sn": "4 Ni at 2.84 Å and 6 Th at 3.28 Å"}, "lowest_mixture_of_other_formulas": [{"formula": "Th3Ni3Sn4", "space_group": "I-43d", "share_of_atoms": 0.667, "formation_energy_eV_per_atom": -0.639, "structure_is_from": "the Materials Project"}, {"formula": "Th2Ni2Sn", "space_group": "P4/mbm", "share_of_atoms": 0.333, "formation_energy_eV_per_atom": -0.596, "structure_is_by_analogy": true}], "energy_above_that_mixture_meV_per_atom": -107}, "measured": ["Measured at an unlisted temperature: a = 6.544 Å (Palstra et al., Journal of Magnetism and Magnetic Materials 67, 331, 1987; COD 1538960). The relaxed volume is 0.8% larger.", "Measured: volume 23.35 Å³/atom (diffraction)."], "notes_on_the_results": {"notes": ["With a gap as narrow as this crystal's, r²SCAN can put the wrong valley lowest, as it does in Ge.", "Learned potentials relaxed some other structures of this formula and put them higher, and DFT didn't calculate them, so one may still be lower. Of those with another symmetry than this one, the nearest are in space groups Pnma and P-62m, and are estimated to lie about 125 and 145 meV per atom higher.", "The relaxed crystal is itself among the listed phases, one from the Materials Project, and the Materials Project or the COD lists a sample in its space group.", "No moments survive from a start with parallel spins.", "The band gap is indirect, from X to a point near k = (0.67, 0, 0). The least direct gap lies at X. Here k is in the reciprocal axes of the conventional cell."]}, "run_times": {"relaxation_and_ground_state": ["Our DFT code, r²SCAN single point, 3 runs (3 atoms): from 5 s (5×5×5 k-mesh, spin-polarised) to 6 s (6×6×6 k-mesh) on 4 vCPUs (AMD EPYC), summing to 17 s.", "Our DFT code, r²SCAN relaxation (3 atoms, 7×7×7 k-mesh, 4 steps): 6 s on 4 vCPUs (AMD EPYC).", "Our DFT code, r²SCAN single point with band energies, 2 runs (3 atoms, 7×7×7 k-mesh): 6 s (bands at 9 k-points) and 10 s (bands at 73 k-points) on 4 vCPUs (AMD EPYC).", "Our DFT code, r²SCAN+SOC single point with band energies, 2 runs (3 atoms, 6×6×6 k-mesh): 9 s (bands at 9 k-points) and 11 s (with a search for the band edges over many further k-points) on 4 vCPUs (AMD EPYC).", "Together these used 3.9 vCPU-minutes."]}}